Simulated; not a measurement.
{"formula": "CsInThCl6", "space_group": "P-31c", "property": "band gap", "method": {"name": "HSE06, without phonons or spin–orbit coupling, but for the values that name the coupling", "program": "dft"}, "notes": ["HSE06's band edges were sought on its k-mesh, at points where the ground state's bands lie at or near their edges, and where its own levels pointed to a narrower gap. So a place that symmetry doesn't fix is usually taken from those bands, and is only rough.", "The change that spin–orbit coupling makes to the gap is from HSE06 made self-consistent with it.", "Coordinates of k are in the reciprocal axes of the conventional cell."], "structure": {"cell": {"a": 7.939, "c": 12.628}, "sites": [["Cs", "2b", 0, 0, 0], ["In", "2c", "1/3", "2/3", 0.25], ["Th", "2d", "2/3", "1/3", 0.25], ["Cl", "12i", 0.0431, 0.3973, 0.6302]], "relaxed_in": "r²SCAN+rVV10", "starting_structure": "a calculated one from the Alexandria database"}, "values": {"band_gap_eV": 4.94, "gap_type": "direct", "valence_top_at": "near k = (0.33, 0.33, 0.11)", "conduction_bottom_at": "near k = (0.33, 0.33, 0.11)", "least_direct_gap_eV": 4.94, "band_gap_with_spin_orbit_eV": 4.89, "least_direct_gap_with_spin_orbit_eV": 4.89}, "ground_state": {"method": "r²SCAN+rVV10", "program": "dft", "energy_above_hull_meV_per_atom": 88, "band_gap_eV": 3.91, "band_gap_with_spin_orbit_eV": 3.83, "magnetic_order": "none"}, "notes_on_the_results": {"on_the_method": {"known_error": "In our tests on ten ionic halides to which it gave 4 to 6 eV, HSE06 was 1.1 to 2.6 eV narrower than the measured band gap."}}, "run_times": {"this_property": ["HSE06 single point with band energies, 2 runs (18 atoms, 12 k-points): 19 s (bands at 1 k-point) and 33 s (bands at 4 k-points) on 16 vCPUs (AMD EPYC).", "HSE06+SOC single point with band energies (18 atoms, 12 k-points, bands at 1 k-point): 83 s on 32 vCPUs (AMD EPYC).", "Together these used 58 vCPU-minutes."]}}